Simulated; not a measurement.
{"formula": "RbKNaF4", "space_group": "Cmc2_1", "property": "refractive index and optical absorption", "method": {"name": "r²SCAN by independent particles, moved to HSE06's gap, without excitons, local fields, phonons or spin–orbit coupling", "program": "dft", "known_error": "We have no test on magnets, and in our tests on 54 other crystals with direct gaps over 1.2 eV, it missed the refractive index measured below the gap by 3% on average."}, "notes": ["The onsets share the error of HSE06's gap. We have no test on such magnets, and in our tests on 44 magnetic insulators of 3d metals HSE06 missed the measured gap by 0.7 eV on average.", "Coordinates of k are in the reciprocal axes of the conventional cell.", "The remaining notes are on the crystal's structure and ground state.", "Where the moments lie on non-metals, the gap in r²SCAN can be far narrower than a hybrid functional's.", "r²SCAN can choose the wrong magnetic order, or give one to a crystal that really has none."], "caution": "Some of these results are doubtful; see the notes after them.", "structure": {"cell": {"a": 5.564, "b": 14.031, "c": 6.468}, "sites": [["Rb", "4a", 0, 0.0988, 0], ["K", "4a", 0, 0.4111, 0.0002], ["Na", "4a", 0, 0.2518, 0.4689], ["F", "4a", 0, 0.0926, 0.4512], ["F", "4a", 0, 0.4095, 0.403], ["F", "8b", 0.1788, 0.2659, 0.7719]], "relaxed_in": "r²SCAN", "starting_structure": "a calculated one from the Alexandria database"}, "values": {"refractive_index_at_long_wavelengths": 1.56, "electronic_permittivity": 2.44, "refractive_index_at_589_nm": 2.1, "refractive_index_at_589_nm_by_polarisation": {"along a": 2.5, "along b": 2.12, "along c": 1.56}, "birefringence_at_long_wavelengths": 0.364, "birefringence_at_589_nm": 0.945, "abbe_number": null, "onset_of_direct_absorption_at_1_per_μm_eV": 2.21, "onset_above_band_gap_eV": 0.04, "onset_of_direct_absorption_at_10_per_μm_eV": 2.22, "direct_absorption_at_589_nm_per_μm": 0, "efficiency_of_an_ideal_solar_cell_0.5_μm_thick_by_direct_absorption_percent": 12.2}, "ground_state": {"method": "r²SCAN", "program": "dft", "energy_above_hull_meV_per_atom": 77, "magnetic_order": "antiferromagnetic", "kind_of_order_is_decided_in_this_method": false}, "notes_on_the_results": {"notes": ["Every transition is moved up by 1.40 eV, which makes the least direct gap 2.21 eV, as in HSE06. The band gap in HSE06 is 2.16 eV, and without phonons nothing is absorbed between the two.", "The transition across r²SCAN's least direct gap, at the zone-boundary point k = (0.5, 0.5, 0), is weak: its Kane energy 2|p|²/m is 0.03 eV, as a mean over polarisations (0.00 along a, 0.06 along b and 0.01 along c). No transition at that point up to 3.0 eV higher has a mean Kane energy of 1 eV. But absorption is strong just above that gap, so the transition across the least direct gap doesn't describe the edge.", "Up to 9 eV, the mean ε₂, smoothed by 0.1 eV, has peaks of 4.2 at 2.3 eV and 2.4 at 5.0 eV.", "The mean index doesn't rise from 656 nm to 486, where it is 1.81 and 1.32, so it has no Abbe number.", "Sunlight (AM1.5G) offers 11.3 mA/cm² above the band gap of 2.16 eV, of which a film 500 nm thick on a mirror, with no reflection at its front, absorbs 7.1. With only the radiative loss of a perfect absorber with that gap, a film's efficiency would be 12.2%. That is as uncertain as the absorption near the edge.", "The shift exceeds the gap that it corrects, so the strength of the absorption near the edge is uncertain. Where that absorption is strong, the index is uncertain too, even at long wavelengths. In a magnet one shift for all transitions is crude, and those within an ion's own shell, which colour many such crystals, are missing.", "The remaining notes are on the crystal's structure and ground state.", "The crystal's relaxation moved far from the starting structure.", "The crystal's relaxation began in space group Cmcm with 14 atoms in the primitive cell, and didn't keep that symmetry.", "The magnetic order is undecided, since a start with parallel spins from this structure ends lower.", "Against the structure on which the magnetic orders were first compared, the lowest one's relaxation shifts atoms by up to 0.53 Å.", "Relaxed from the crystal's structure, a start with parallel spins ends as low or lower, so the magnetic order is in doubt."]}, "run_times": {"this_property": ["HSE06 single point with band energies (14 atoms, 36 k-points, bands at 7 k-points, spin-polarised): 44 s on 16 vCPUs (Intel Xeon).", "r²SCAN single point with independent-particle optics (14 atoms, 420 k-points, 210-point k-mesh for the optics, 106 bands, k·p interpolation between the k-points, spin-polarised): 96 s on 16 vCPUs (Intel Xeon).", "r²SCAN single point with independent-particle optics (14 atoms, 420 k-points, 1 k-point for the optics, 20 empty bands, spin-polarised): 1.9 min on 16 vCPUs (Intel Xeon).", "Together these used 69 vCPU-minutes."]}}